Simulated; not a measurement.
{"formula": "Ba(OH)I", "space_group": "Pnma", "property": "surface energy and band edges", "of": {"face": "(0 0 1)", "termination": "I, with H at 0.89 Å beneath it as cut"}, "method": {"name": "r²SCAN+rVV10 on a slab, with HSE06 for the band edges that are marked so", "program": "dft", "known_error": "In our tests on ten faces, ionisation energies were on average 0.4 eV off in HSE06 and 0.8 in r²SCAN, and up to 1.1 and 1.7 too low (MgO), and seven faces' affinities 0.3 and 0.4 eV off on average, and up to 0.9 and 1.2; the surface energy is untested."}, "notes": ["The band edges are the crystal's own, and leave out the face's states in the gap.", "The cut breaks 11.2 Ba–I (3.67 Å) bonds per nm², for the two new faces together.", "The slab is bare and stoichiometric. A learned potential (PET-OMat) chose its cut and starting positions, from which r²SCAN+rVV10 relaxed it, with its middle held. A reconstruction may have been missed.", "The remaining notes are on the crystal's structure and ground state.", "The gap in r²SCAN+rVV10 is typically 20 to 30% too narrow, by our tests.", "With spin–orbit coupling a gap in r²SCAN+rVV10 is usually too narrow, so it needn't be nearer the real one than the gap without."], "structure": {"cell": {"a": 7.981, "b": 4.481, "c": 11.002}, "sites": [["Ba", "4c", 0.1884, 0.25, 0.0813], ["O", "4c", 0.3676, 0.25, 0.4646], ["H", "4c", 0.285, 0.25, 0.4005], ["I", "4c", 0.4695, 0.25, 0.8195]], "relaxed_in": "r²SCAN+rVV10", "starting_structure": "a calculated one from the Materials Project", "slab": {"atoms": 32, "thickness_A": 22.0, "surface_cell": {"a": 4.48, "b": 7.98, "gamma": 90.0}}}, "values": {"surface_energy_J_per_m2": 0.34, "ionisation_energy_eV": 6.34, "electron_affinity_eV": 1.63, "ionisation_energy_hse06_eV": 6.75, "electron_affinity_hse06_eV": 1.47, "gap_at_face_eV": 4.07, "filled_surface_states_above_valence_top_eV": 0.45, "empty_surface_states_below_conduction_bottom_eV": 0.19, "tensile_surface_stress_averaged_over_directions_N_per_m": 0.2, "outer_atoms_move_out_from_slab_middle_A": {"I": -0.02}}, "ground_state": {"method": "r²SCAN+rVV10", "program": "dft", "energy_above_hull_meV_per_atom": 0, "magnetic_order": "none"}, "notes_on_the_results": {"notes": ["The values leave out spin–orbit coupling, which takes the crystal's gap from 4.71 to 4.43 eV, and can move both band edges."]}, "run_times": {"this_property": ["The learned potential PET-OMat, first guess at the structure, which DFT may not use (16 atoms): 9 s on 4 vCPUs (AMD EPYC).", "The learned potential PET-OMat, screening and relaxations of candidate slabs, 3 runs (at most 128 atoms): from 48 s (1 face) to 6.0 min (13 faces) on 16 vCPUs, summing to 7.7 min.", "r²SCAN+rVV10 relaxation in a fixed cell, 8 runs (cell with vacuum): from 15 s (16 atoms, 12 k-points, 6 steps) to 64 s (32 atoms, 8 k-points, 6 steps) on 16 vCPUs, summing to 5.0 min.", "r²SCAN+rVV10 single point, 8 runs (cell with vacuum): from 15 s (32 atoms, 6 k-points) to 61 s (48 atoms, 10 k-points) on 16 vCPUs, summing to 4.1 min.", "r²SCAN+rVV10 single point, 7 runs: from 13 s (16 atoms, 45 k-points) to 44 s (32 atoms, 6 k-points, cell with vacuum) on 4 vCPUs (Intel Xeon), summing to 2.6 min.", "r²SCAN+rVV10 single point with band energies, 4 runs (cell with vacuum): from 42 s to 2.7 min (both of those: 48 atoms, 10 k-points, bands at 21 k-points) on 16 vCPUs, summing to 6.0 min.", "r²SCAN+rVV10 single point with band energies, 2 runs (16 atoms, bands at 1 k-point): 12 s (20 k-points) and 14 s (30 k-points) on 4 vCPUs (Intel Xeon).", "HSE06 single point with band energies (16 atoms, 20 k-points, bands at 3 k-points): 27 s on 16 vCPUs (Intel Xeon).", "HSE06 single point, 4 runs (cell with vacuum): from 25 s (16 atoms, 6 k-points) to 1.7 min (32 atoms, 6 k-points) on 16 vCPUs, summing to 4.0 min.", "Together these used 7.5 vCPU-hours.", "These runs were for 4 cuts of its faces together."]}}